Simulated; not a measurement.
{"formula": "SrBi2Cu2O4Se2", "space_group": "I4/mmm", "property": "band gap", "method": {"name": "HSE06, without phonons or spin–orbit coupling", "program": "dft", "known_error": "In our tests HSE06 closed several narrow gaps, of up to 0.3 eV, and an optical one of 0.75 eV. A zero can also be false where the real crystal has a lower symmetry."}, "notes": ["The calculation keeps the crystal's symmetry, so it could miss a gap that needs orbitals or charges to order, or atoms to pair.", "The remaining notes are on the crystal's structure and ground state.", "r²SCAN binds monovalent Cu in oxides too weakly against divalent Cu and the metal, by about 0.1 eV for each Cu atom in our test against measurement. So it makes Cu₂O unstable against CuO and Cu, though the real one is stable."], "structure": {"cell": {"a": 3.875, "c": 26.252}, "sites": [["Sr", "2a", 0, 0, 0], ["Bi", "4e", 0, 0, 0.3994], ["Cu", "4d", 0, 0.5, 0.25], ["O", "8g", 0, 0.5, 0.0626], ["Se", "4e", 0, 0, 0.1939]], "relaxed_in": "r²SCAN+rVV10", "starting_structure": "a calculated one from the Alexandria database"}, "values": {"band_gap_eV": 0.0, "band_gap_with_spin_orbit_eV": null}, "ground_state": {"method": "r²SCAN+rVV10", "program": "dft", "energy_above_hull_meV_per_atom": 78, "band_gap_eV": 0.0, "band_gap_with_spin_orbit_eV": 0.0, "magnetic_order": "none"}, "notes_on_the_results": {"notes": ["HSE06 with spin–orbit coupling wasn't run, since so plain a metal would have no gap with it either."]}, "run_times": {"this_property": ["HSE06 single point with band energies (11 atoms, 81 k-points, bands at 7 k-points): 25 s on 16 vCPUs (Intel Xeon).", "HSE06 single point (11 atoms, 81 k-points): 16 s on 16 vCPUs (AMD EPYC).", "Together these used 11 vCPU-minutes."]}}